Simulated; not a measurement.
{"title": "In(CH₃)₃(g) → In(CH₃)₂* + CH₃*, at two bonded surface atoms (bare In and bare P) on InP(110)", "sort": "dissociative adsorption", "process": "epitaxy on InP from the vapour, or its doping, pretreatment or contamination", "equation": "In(CH₃)₃(g) → In(CH₃)₂* + CH₃*", "surface": "InP(110): unreconstructed, and the face of cleavage rather than the usual one of growth. It is clean. The site is two bonded surface atoms (In and P), which are bare. In the equation, * marks a group on the surface.", "molecules": ["trimethylindium"], "series": [{"series": "dissociative adsorption, as the face changes (reaction: In(CH₃)₃(g) → In(CH₃)₂* + CH₃*; crystal: InP; cover of the other sites: none)", "what_changes": "the face", "here": "(110), at two bonded surface atoms (bare In and bare P)"}, {"series": "dissociative adsorption, as the reaction changes (crystal: InP; face: (110); cover of the other sites: none; at two bonded surface atoms (bare In and bare P))", "what_changes": "the reaction", "here": "In(CH₃)₃(g) → In(CH₃)₂* + CH₃*"}, {"series": "dissociative adsorption, as the crystal changes (reaction: In(CH₃)₃(g) → In(CH₃)₂* + CH₃*; face: (110); cover of the other sites: none; site: two bonded surface atoms)", "what_changes": "the crystal", "here": "InP, at two bonded surface atoms (bare In and bare P)"}, {"series": "dissociative adsorption, as the site changes (reaction: In(CH₃)₃(g) → In(CH₃)₂* + CH₃*; crystal: InP; face: (110); cover of the other sites: none)", "what_changes": "the site", "here": "at two bonded surface atoms (bare In and bare P)"}], "method": {"slab": "The slab has 5 atomic layers, and was built at the bulk's r²SCAN+rVV10 lattice constants. Its lowest layer is held, as is the underside's ending of H. The top's reconstruction and cover were chosen, and weren't tested against others. For this record DFT relaxed all but the 24 held atoms of the slab's 72 (In₃₀P₃₀H₁₂), in a periodic cell of 12.49 by 11.77 Å at 90° (1.47 nm²) that is 27.5 Å high. Any DFT that went into making the slab beforehand, as for its lattice constants, was done in our DFT code, another plane-wave PAW code.", "dft": "Plane-wave PAW DFT in VASP 6.6.1, with a cutoff of 500 eV, a 2×2 mesh of k-points shifted from Γ by 0.5 and 0.5 of a step, Gaussian smearing of 0.02 eV and a dipole correction. Each gas is one molecule in a box, at the same cutoff. The PAW datasets are VASP's C_GW_new, H_GW, In_d and P_h, whose projectors are applied in real space on slabs. Structures were converged on r²SCAN+rVV10's own forces, to 0.03 eV/Å unless a doubt says otherwise, by our optimiser, in which a learned potential only chooses the next point. Each energy is then a single point from a fresh start, with its total moment held at a whole number. Where a closed shell on a slab had orbitals that polarise easily, or a narrow gap, a start with opposed moments was tried too, and a triplet if that won, if the gap was narrow or, in r²SCAN+rVV10, if one atom had filled and empty levels close together. A molecule with a small gap was tried at other total moments. Other methods began from r²SCAN+rVV10's moments, and on a slab kept an open shell's total. The lowest state is given, and that search can miss a lower one. The values in HSE06-D3(BJ), rev-vdW-DF2 and RPBE are such single points on r²SCAN+rVV10's structures, and not those methods' own minima or saddles. RPBE has no dispersion term, so can put a state that dispersion binds, as it does a large adsorbed molecule, far too high. Short launches in RPBE start each run, seed its spins, and print the charges of r²SCAN+rVV10's orbitals, which they then hold still. Their energies and forces, of which VASP can warn, aren't used.", "search": "Paths were searched with the potential PET-MAD (PET-MAD-S 1.6, learned from r²SCAN without spin), with D3(BJ) added. From 2 choices of reacting atoms it relaxed 106 poses with the bonds half made, tried to climb from 19 of them to saddles, and drove the bonds from 10 other starts, and found 6 paths, repeats included. The choices were of these sorts: In(CH₃)₂ goes to the In atom and CH₃ to the P atom; In(CH₃)₂ goes to the P atom and CH₃ to the In atom. 2 of the lowest paths were then tried in DFT. The record gives one that runs downhill from the gas if there is one, and otherwise the lowest, preferring those without side reactions. Each saddle has a negative curvature in DFT, and was followed down on both sides. A lower path, or another reaction altogether, may exist. Any barrier between the gas and the path's start wasn't searched for in DFT.", "zero_point_terms": "They are harmonic, from the vibrations of 19 atoms at and around the reacting bonds, with all the others held. Each is for r²SCAN+rVV10's own states, and needn't suit a method whose value is between others. DFT's are from central differences of 0.03 Å, which soften the turning of an X–H, so that a free H₂'s or HF's reads up to about 200i cm⁻¹. "}, "known_errors": ["This sort of step missed our check against measurements. Against 3 measured activation energies of hydrides' and HCl's sticking on Si(001) and Ge(001), with zero-point terms added and the lowest of our mechanisms for each, r²SCAN+rVV10 was off by 0.33 eV on average (98% of their mean size), and too low in each. On the same structures the error was 0.26 eV (77%) in HSE06-D3(BJ), 0.21 eV (62%) in rev-vdW-DF2, 0.19 eV (57%) in RPBE. An apparent activation energy of sticking is only a rough measure of the saddle's energy from the gas. These checks, and any counts of repeated searches, are from calculations in our DFT code, another code. On our DFT code's structures for 81 cases, VASP's barriers and energies differed from that code's by a mean 0.016 eV in r²SCAN+rVV10 (1.4% of their mean size), by 0.009 eV or less in HSE06-D3(BJ) and RPBE (under 1%), and by 0.031 eV in rev-vdW-DF2 (3%). In the 38 quickest of 64 cases that were repeated whole, r²SCAN+rVV10's values differed by a median 0.013 eV (1%). But three of those searches ended with another path or site, and had values up to fourfold, or 1.5 eV, apart.", "In 94 random steps of this kind, a second search with two to four times the tries found a path more than 0.1 eV lower, or one with no barrier, in 6, where barriers averaged 1.0 eV. Six slower ones hadn't ended, and neither search can find a mechanism that wasn't among its routes.", "In our DFT code, a finer k-mesh moved barriers and reaction energies by under 0.01 eV on average (under 1%), and by 0.17 eV at most.", "Energies are electronic ones, extrapolated to no smearing, with no zero-point, thermal or entropy terms and no spin–orbit coupling. They hold for this slab and coverage, and the slab's size wasn't varied for this case."], "doubts": ["Some of these results are doubtful; see the notes after them."], "reacting_bonds": {"site_and_mechanism": "In(CH₃)₂ goes to the P atom and CH₃ to the In atom", "bonds_to_form": ["In73–P4", "C74–In8"], "bonds_to_break": ["In73–C74"]}, "outcome": "One saddle was found on the path.", "values": [{"quantity": "barrier, with further reactions", "definition": "The energy of the saddle less that of the path's start. It isn't that of the equation as written, since other bonds have changed too (in the path's start, In2–C78 formed, and In73–C78 parted).", "eV": {"r²SCAN+rVV10": 0.51, "HSE06-D3(BJ)": 0.53, "rev-vdW-DF2": 0.55, "RPBE": 0.59}, "agreement": "The slab's 3 methods with dispersion span 0.04 eV, or 8% of r²SCAN+rVV10's value.", "zero_point_term_to_add_eV": {"r²SCAN+rVV10": -0.05}}, {"quantity": "saddle's energy from the gas", "definition": "The energy of the saddle less that of the reactants apart. It's negative where the saddle lies below the gas's level.", "eV": {"r²SCAN+rVV10": -0.95, "HSE06-D3(BJ)": -1.04, "rev-vdW-DF2": -0.69, "RPBE": 0.29}, "agreement": "The slab's 3 methods with dispersion agree on the sign, and span 0.35 eV, or 37% of r²SCAN+rVV10's value. RPBE, without dispersion, has the opposite sign to r²SCAN+rVV10.", "zero_point_term_to_add_eV": {"r²SCAN+rVV10": 0.01}}, {"quantity": "reverse barrier", "definition": "The energy of the saddle less that of the path's end.", "eV": {"r²SCAN+rVV10": 0.56, "HSE06-D3(BJ)": 0.65, "rev-vdW-DF2": 0.62, "RPBE": 0.68}, "agreement": "The slab's 3 methods with dispersion span 0.09 eV, or 16% of r²SCAN+rVV10's value.", "zero_point_term_to_add_eV": {"r²SCAN+rVV10": -0.03}}, {"quantity": "adsorption energy", "definition": "The energy of the adsorbed complex less that of the reactants apart. It's negative where the gas binds, before it reacts. Only places near the reacting sites were searched.", "eV": {"r²SCAN+rVV10": -1.41, "HSE06-D3(BJ)": -1.51, "rev-vdW-DF2": -1.16, "RPBE": -0.07}, "agreement": "The slab's 3 methods with dispersion agree on the sign, and span 0.35 eV, or 25% of r²SCAN+rVV10's value. RPBE, without dispersion, has the same sign as r²SCAN+rVV10.", "zero_point_term_to_add_eV": {"r²SCAN+rVV10": 0.06}}, {"quantity": "reaction energy", "definition": "The energy of the path's end less that of the reactants apart. It's negative where the step releases energy. The product is the minimum in which this path ends, and may not be the lowest.", "eV": {"r²SCAN+rVV10": -1.51, "HSE06-D3(BJ)": -1.69, "rev-vdW-DF2": -1.31, "RPBE": -0.38}, "agreement": "The slab's 3 methods with dispersion agree on the sign, and span 0.38 eV, or 25% of r²SCAN+rVV10's value. RPBE, without dispersion, has the same sign as r²SCAN+rVV10.", "zero_point_term_to_add_eV": {"r²SCAN+rVV10": 0.05}}, {"quantity": "reaction energy to the lowest product found", "definition": "The same equation's energy, to the lowest product of a separate search over sites and conformers, which a learned potential proposed and DFT relaxed. No path to that product was calculated. This case's series take this value. Its route or site, before it relaxed: In(CH₃)₂ goes to the In atom and CH₃ to the P atom. In it P4 is bonded to C74, In16, In7 and In8; In8 is bonded to P20, P5, P4 and In73; In73 is bonded to C82, C78, P10 and In8; C74 is bonded to H76, H77, H75 and P4.", "eV": {"r²SCAN+rVV10": -1.93, "HSE06-D3(BJ)": -2.1, "rev-vdW-DF2": -1.78, "RPBE": -0.67}, "agreement": "The slab's 3 methods with dispersion agree on the sign, and span 0.32 eV, or 17% of r²SCAN+rVV10's value. RPBE, without dispersion, has the same sign as r²SCAN+rVV10."}], "rate_constants": {"about": "log₁₀ of rates in s⁻¹ over one saddle at one site, by harmonic transition-state theory. Each takes its method's energies, and r²SCAN+rVV10's quantum vibrations of the atoms that the zero-point terms cover, with those under 50 cm⁻¹ raised to that. The spread is that of the methods with dispersion. It isn't the whole error, since tunnelling, other paths, anharmonic motion and the other atoms' entropy are left out. None is given where a barrier is too low for the theory, or from a molecule that the method binds by under 3kT. They haven't been checked against measurements, and aren't rates of growth or etching.", "tables": [{"of": "From the gas over the saddle. It's for a free site and an ideal gas at 1 Torr, and holds while adsorbed molecules mostly desorb again. None is given where they would mostly fill the site.", "rates": [{"celsius": 550, "log10_per_second": {"r²SCAN+rVV10": null, "HSE06-D3(BJ)": null, "rev-vdW-DF2": 4.3, "RPBE": -1.8}}, {"celsius": 700, "log10_per_second": {"r²SCAN+rVV10": null, "HSE06-D3(BJ)": null, "rev-vdW-DF2": 3.8, "RPBE": -1.4}}]}, {"of": "Backwards from the path's end over the saddle.", "rates": [{"celsius": 400, "log10_per_second": {"r²SCAN+rVV10": 8.1, "HSE06-D3(BJ)": 7.5, "rev-vdW-DF2": 7.7, "RPBE": 7.3}, "spread_in_decades": 0.6}, {"celsius": 550, "log10_per_second": {"r²SCAN+rVV10": 8.9, "HSE06-D3(BJ)": 8.3, "rev-vdW-DF2": 8.5, "RPBE": 8.2}, "spread_in_decades": 0.6}, {"celsius": 700, "log10_per_second": {"r²SCAN+rVV10": 9.4, "HSE06-D3(BJ)": 8.9, "rev-vdW-DF2": 9.1, "RPBE": 8.8}, "spread_in_decades": 0.5}]}]}, "notes": ["HSE06-D3(BJ)'s exact exchange is on VASP's coarser grid (PRECFOCK = Fast). "], "states": {"about": "All of these are r²SCAN+rVV10's, unless a key names another method. An atom's number is its place in the cell, and a bonded neighbour is any atom within about 1.3 times the sum of the covalent radii, which at a saddle can be a mere contact. Energies count from the surface before the step, with any arriving gas far away. An imaginary wavenumber is from DFT's curvature along a direction that the optimiser's model gave, so its size is roughly a lower limit. A slab's gap and edges are those of the whole thin slab at its k-points, surface states and underside included, so they aren't the material's own. Those points omit Γ, so they can overstate even the slab's gap, and serve only to compare states. Where a molecule has no bound empty level, its LUMO is a state of its box. The dipole is the whole cell's, and is positive where its positive end is on top. Bader's charges are from VASP's smooth valence density, in basins that critic2 found, and in tests lay up to 0.23 e from those of our DFT code (about 6% of Si's, and 10% of H's). ", "in_order": [{"state": "the surface before the step", "is": "a minimum", "bonded_neighbours_Å": {"P4": "In7 2.51, In8 2.51, In16 2.57", "In8": "P5 2.51, P4 2.51, P20 2.52"}, "bader_charges_e": {"P4": -0.79, "In8": 0.84}, "gap_eV": {"r²SCAN+rVV10": 1.96, "HSE06-D3(BJ)": 2.37}, "band_edges_from_the_vacuum_eV": {"r²SCAN+rVV10": {"highest_filled": -5.61, "lowest_empty": -3.66}, "HSE06-D3(BJ)": {"highest_filled": -5.83, "lowest_empty": -3.46}}, "dipole_e_Å": -0.01}, {"state": "the arriving gas", "is": "a molecule of InC₃H₉", "lengths_Å": {"In73–C74": 2.17}, "bonded_neighbours_Å": {"In73": "C78 2.17, C82 2.17, C74 2.17", "C74": "H76 1.09, H77 1.09, H75 1.09, In73 2.17"}, "bader_charges_e": {"In73": 1.2, "C74": -0.31}, "homo_lumo_gap_eV": {"r²SCAN+rVV10": 4.73, "HSE06-D3(BJ)": 5.37}}, {"state": "the adsorbed complex", "is": "a minimum off the path, the lowest that was found with the gas whole and none of the step's bonds parted, which may lie at another site", "energy_eV": -1.41, "lengths_Å": {"In73–C74": 2.16, "In73–P4": 2.7, "C78–In2": 2.58}, "bonded_neighbours_Å": {"In2": "P11 2.52, P10 2.54, P14 2.57, C78 2.58", "P4": "In8 2.53, In7 2.53, In16 2.61, In73 2.70", "In73": "C74 2.16, C82 2.21, C78 2.29, P4 2.70", "C74": "H75 1.09, H77 1.09, H76 1.09, In73 2.16", "C78": "H81 1.09, H79 1.09, H80 1.09, In73 2.29, In2 2.58"}, "bader_charges_e": {"In2": 0.94, "P4": -0.94, "In73": 1.19, "C74": -0.33, "C78": -0.5, "sum over the atoms from the gas": -0.02}, "gap_eV": {"r²SCAN+rVV10": 1.98, "HSE06-D3(BJ)": 2.41}, "dipole_e_Å": 0.17, "other_bonds_since_the_reactants": "In2–C78 formed"}, {"state": "the path's start", "is": "a minimum", "energy_eV": -1.45, "lengths_Å": {"In73–P4": 2.62, "C74–In8": 4.02, "In73–C74": 2.16}, "bonded_neighbours_Å": {"P4": "In8 2.53, In7 2.54, In16 2.61, In73 2.62", "In8": "P20 2.48, P5 2.49, P4 2.53", "In73": "C74 2.16, C82 2.16, C78 2.66, P4 2.62", "C74": "H75 1.09, H76 1.09, H77 1.09, In73 2.16"}, "bader_charges_e": {"P4": -0.97, "In8": 0.86, "In73": 1.17, "C74": -0.43, "sum over the atoms from the gas": 0.05}, "gap_eV": {"r²SCAN+rVV10": 1.92, "HSE06-D3(BJ)": 2.35}, "dipole_e_Å": 0.33, "other_bonds_since_the_reactants": "In2–C78 formed, and In73–C78 parted"}, {"state": "the saddle", "is": "a saddle", "energy_eV": -0.95, "lengths_Å": {"In73–P4": 2.63, "C74–In8": 2.59, "In73–C74": 2.36}, "angles_deg": {"C74–In73–P4": 93, "In73–C74–In8": 82}, "bonded_neighbours_Å": {"P4": "In7 2.50, In16 2.53, In8 2.54, In73 2.63", "In8": "P5 2.52, P4 2.54, P20 2.56, C74 2.59", "In73": "C82 2.16, C78 2.22, C74 2.36, P4 2.63", "C74": "H75 1.09, H76 1.10, H77 1.11, In73 2.36, In8 2.59"}, "bader_charges_e": {"P4": -0.97, "In8": 0.97, "In73": 1.2, "C74": -0.35, "sum over the atoms from the gas": -0.04}, "gap_eV": {"r²SCAN+rVV10": 2.04, "HSE06-D3(BJ)": 2.46}, "dipole_e_Å": 0.17}, {"state": "the path's end", "is": "a minimum", "energy_eV": -1.51, "lengths_Å": {"In73–P4": 2.51, "C74–In8": 2.18, "In73–C74": 3.98}, "bonded_neighbours_Å": {"P4": "In73 2.51, In7 2.52, In16 2.55, In8 2.66", "In8": "C74 2.18, P20 2.55, P5 2.56, P4 2.66", "In73": "C82 2.15, C78 2.17, P4 2.51", "C74": "H77 1.09, H75 1.09, H76 1.09, In8 2.18"}, "bader_charges_e": {"P4": -0.97, "In8": 0.99, "In73": 1.11, "C74": -0.35, "sum over the atoms from the gas": 0.05}, "gap_eV": {"r²SCAN+rVV10": 1.96, "HSE06-D3(BJ)": 2.39}, "dipole_e_Å": 0.36}]}, "structures": {"about": "Positions in Å of the reacting groups and the atoms that hold them, with the vacuum along +z. The slab is periodic in its plane, so two bonded atoms may be printed a cell apart. The minima and saddles are r²SCAN+rVV10's.", "the path's start": "In2 4.17 -0.29 15.78; P4 2.07 4.36 15.75; P5 6.25 4.15 15.97; In7 -0.14 5.50 15.26; In8 4.28 5.51 15.28; In16 2.12 2.77 13.67; P20 4.18 7.33 13.60; In73 2.25 3.34 18.16; C74 3.69 4.61 19.15; H75 3.71 4.43 20.23; H76 4.68 4.43 18.74; H77 3.42 5.65 18.97; C78 3.71 1.28 17.32; H79 3.71 0.88 18.33; H80 2.71 1.44 16.91; H81 4.41 2.11 17.15; C82 0.45 2.27 18.68; H83 0.45 1.30 18.17; H84 0.40 2.09 19.76; H85 -0.42 2.83 18.36", "the saddle": "In2 4.17 -0.37 15.49; P4 1.99 4.26 15.67; P5 6.31 4.08 15.93; In7 -0.15 5.48 15.26; In8 4.23 5.44 15.57; In16 2.07 2.77 13.62; P20 4.18 7.26 13.77; In73 2.97 3.77 18.05; C74 4.12 5.82 18.14; H75 3.35 6.33 18.72; H76 4.95 5.52 18.78; H77 4.56 6.65 17.54; C78 3.94 1.83 17.54; H79 4.57 1.42 18.32; H80 3.07 1.19 17.37; H81 4.52 2.02 16.63; C82 1.60 3.96 19.72; H83 1.06 3.03 19.88; H84 2.15 4.21 20.63; H85 0.88 4.76 19.52", "the path's end": "In2 4.18 -0.51 15.39; P4 2.11 4.40 15.63; P5 6.20 4.16 15.99; In7 -0.15 5.47 15.31; In8 4.32 5.89 15.82; In16 2.11 2.81 13.64; P20 4.18 7.26 13.67; In73 2.48 3.27 17.84; C74 3.98 6.96 17.68; H75 2.94 7.30 17.72; H76 4.19 6.31 18.53; H77 4.63 7.84 17.73; C78 3.72 1.49 17.71; H79 4.28 1.30 18.63; H80 3.06 0.65 17.51; H81 4.42 1.68 16.89; C82 1.72 4.23 19.61; H83 1.04 3.56 20.13; H84 2.55 4.47 20.28; H85 1.19 5.15 19.35"}, "notes_on_the_results": {"doubts": ["Off the path, the search met a minimum at -1.50 eV in r²SCAN+rVV10, in which bonds have already changed (In73–C74 parted). So there may be an easier way, and no value counts from it.", "By the path's start, In2–C78 formed, and In73–C78 parted too. The equation doesn't show that, and the energies include it.", "One of the potential's lowest adsorbed complexes reacted as DFT relaxed it, by this step or another, so there may be a way with no barrier, or a deeper well before the saddle."]}, "run_times": ["relaxations with the learned potential PET-MAD and D3(BJ) (72 atoms): 23 s on 8 vCPUs (AMD EPYC).", "search for the step's paths with the learned potential PET-MAD and D3(BJ) (85 atoms): 3,560 s on 16 vCPUs (AMD EPYC).", "r²SCAN+rVV10 relaxation in VASP, with the learned potential PET-MAD choosing the steps, 7 runs (72 to 85 atoms): 824 to 5,600 s each on 32 vCPUs (AMD EPYC, Intel Xeon).", "r²SCAN+rVV10 single point in VASP, after a rough start in RPBE, 10 runs (72 to 85 atoms): 444 to 915 s each on 32 vCPUs (AMD EPYC, Intel Xeon).", "r²SCAN+rVV10 relaxation of a molecule in VASP, with the learned potential PET-MAD choosing the steps (13 atoms): 315 s on 8 vCPUs (AMD EPYC).", "r²SCAN+rVV10 single point of a molecule in VASP, after a rough start in RPBE (13 atoms): 185 s on 8 vCPUs (AMD EPYC).", "r²SCAN+rVV10 search for saddles and their ends in VASP, with the learned potential PET-MAD choosing the steps (85 atoms): 8,018 s on 32 vCPUs (AMD EPYC).", "rev-vdW-DF2 single point of a molecule in VASP, after a rough start in RPBE (13 atoms): 73 s on 8 vCPUs (Intel Xeon).", "RPBE single point of a molecule in VASP, after a rough start in RPBE (13 atoms): 42 s on 8 vCPUs (Intel Xeon).", "HSE06-D3(BJ) single point of a molecule in VASP, after a rough start in RPBE (13 atoms): 47 s on 8 vCPUs (AMD EPYC).", "rev-vdW-DF2 single point in VASP, after a rough start in RPBE, 6 runs (72 to 85 atoms): 255 to 593 s each on 32 vCPUs (AMD EPYC, Intel Xeon).", "RPBE single point in VASP, after a rough start in RPBE, 6 runs (72 to 85 atoms): 189 to 353 s each on 32 vCPUs (AMD EPYC, Intel Xeon).", "HSE06-D3(BJ) single point in VASP, after a rough start in RPBE, 6 runs (72 to 85 atoms): 2,267 to 15,724 s each on 32 vCPUs (AMD EPYC, Intel Xeon).", "r²SCAN+rVV10 force constants by finite differences in VASP, 5 runs (72 to 85 atoms): 6,130 to 29,248 s each on 32 vCPUs (AMD EPYC, Intel Xeon).", "r²SCAN+rVV10 force constants by finite differences in VASP (13 atoms): 3,078 s on 8 vCPUs (AMD EPYC).", "search for the lowest product with the learned potential PET-MAD and D3(BJ) (85 atoms): 299 s on 16 vCPUs (AMD EPYC)."]}